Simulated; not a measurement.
{"formula": "Ag2Mo2O7", "space_group": "P-1", "property": "Seebeck coefficient against doping and temperature", "of": {"carriers": "holes"}, "method": {"name": "Boltzmann equation at a constant relaxation time, on HSE06's bands with spin–orbit coupling, as our own script fitted them to its levels and r²SCAN's", "program": "The DFT code and BoltzTraP2 26.3.1", "known_error": "In our only tests with gaps over 1 eV in r²SCAN, on three oxides and TiCoSb, whose gaps reach 2.2 eV, it fell short of all 14 measured coefficients, typically by a third."}, "notes": ["BoltzTraP2 interpolated the bands from 236 k-points that symmetry leaves distinct, and misses further points near the edges by about 1 meV.", "Each mass is that of one parabolic band with as many holes and the same conductivity or Seebeck coefficient.", "The values without an axis are for grains of all orientations side by side. In so low a symmetry the axes are the conductivity's principal ones, which are found anew at each doping and temperature.", "While one sign of carrier conducts, the coefficient depends on how the relaxation time changes with energy, and not on its length. The second set of values has scattering in proportion to the density of states, which in doped crystals missed measurements by more, nearly always falling short, and sometimes had the wrong sign.", "Doping only moves the Fermi level in the static crystal's bands, which is crude at 10²¹ per cm³. Phonon drag and polarons are left out, and whether the crystal can be so doped or so heated isn't calculated.", "The remaining notes are on the crystal's structure and ground state.", "r²SCAN puts Cu's and Ag's filled d levels too high, so such a compound's gap is typically 0.8 to 1.5 eV too narrow, and can close."], "caution": "Some of these results are doubtful; see the notes after them.", "structure": {"cell": {"a": 6.07, "b": 7.523, "c": 7.672, "alpha": 111.51, "beta": 92.5, "gamma": 113.14}, "sites": [["Ag", "2i", 0.2061, 0.2135, 0.2255], ["Ag", "2i", 0.2266, 0.7286, 0.5428], ["Mo", "2i", 0.2408, 0.7295, 0.0433], ["Mo", "2i", 0.3293, 0.3247, 0.7472], ["O", "2i", 0.075, 0.3789, 0.8928], ["O", "2i", 0.1388, 0.7502, 0.8383], ["O", "2i", 0.1669, 0.0537, 0.6667], ["O", "2i", 0.2501, 0.3902, 0.5647], ["O", "2i", 0.3571, 0.6409, 0.2682], ["O", "2i", 0.374, 0.9904, 0.2174], ["O", "2i", 0.4955, 0.3347, 0.0329]], "relaxed_in": "r²SCAN", "starting_structure": "a measured one from the Crystallography Open Database"}, "values": {"net_doping_per_cm3": [1e+18, 1e+19, 1e+20, 1e+21], "seebeck_coefficient_microvolt_per_K": {"300 K": [657, 459, 266, 103], "600 K": [753, 555, 358, 172], "900 K": [804, 605, 407, 214]}, "seebeck_coefficient_with_scattering_by_density_of_states_microvolt_per_K": {"300 K": [584, 387, 195, 38], "600 K": [684, 486, 290, 108], "900 K": [746, 548, 351, 163]}, "seebeck_coefficient_by_axis_microvolt_per_K": {"best conducting": {"300 K": [650, 452, 260, 108], "600 K": [757, 559, 363, 179], "900 K": [810, 612, 414, 222]}, "second": {"300 K": [665, 467, 273, 90], "600 K": [743, 544, 347, 156], "900 K": [791, 593, 395, 203]}, "third": {"300 K": [669, 471, 275, 108], "600 K": [757, 559, 361, 172], "900 K": [798, 600, 402, 205]}}, "conductivity_over_relaxation_time_1e18_per_ohm_m_s": {"300 K": [0.0088, 0.088, 0.86, 6.6], "600 K": [0.0058, 0.058, 0.57, 4.8], "900 K": [0.0042, 0.042, 0.42, 3.8]}, "conductivity_over_relaxation_time_by_axis_1e18_per_ohm_m_s": {"best conducting": {"300 K": [0.015, 0.15, 1.5, 11], "600 K": [0.0099, 0.099, 0.97, 8.4], "900 K": [0.0074, 0.074, 0.74, 6.8]}, "second": {"300 K": [0.0075, 0.075, 0.73, 5.7], "600 K": [0.0049, 0.048, 0.47, 3.9], "900 K": [0.0034, 0.033, 0.33, 2.9]}, "third": {"300 K": [0.0037, 0.037, 0.36, 2.8], "600 K": [0.0026, 0.026, 0.25, 2.1], "900 K": [0.0019, 0.019, 0.18, 1.7]}}, "fermi_level_below_the_valence_band_top_eV": {"300 K": [-0.13, -0.07, -0.01, 0.08], "600 K": [-0.34, -0.22, -0.1, 0.04], "900 K": [-0.57, -0.39, -0.21, -0.02]}, "conductivity_mass_in_electron_masses": {"300 K": [3.2, 3.2, 3.3, 4.3], "600 K": [4.9, 4.9, 5.0, 5.8], "900 K": [6.7, 6.7, 6.8, 7.5]}, "seebeck_mass_in_electron_masses": {"300 K": [3.5, 3.6, 3.6, 3.7], "600 K": [3.7, 3.7, 3.7, 3.7], "900 K": [3.7, 3.7, 3.7, 3.6]}, "highest_power_factor_over_relaxation_time_1e10_W_per_m_K2_s": {"300 K": 8.1, "600 K": 14, "900 K": 17}, "doping_at_that_power_factor_per_cm3": {"300 K": 4e+20, "600 K": 9e+20, "900 K": 1e+21}, "seebeck_coefficient_at_that_power_factor_microvolt_per_K": {"300 K": 156, "600 K": 178, "900 K": 214}, "gap_of_these_bands_eV": 3.05}, "ground_state": {"method": "r²SCAN", "program": "dft", "energy_above_hull_meV_per_atom": 0, "magnetic_order": "none"}, "notes_on_the_results": {"notes": ["The bands are r²SCAN's, corrected by a fit to HSE06's own levels at 40 k-points. Near the edges the fit misses a point that is left out of it by about 3 meV, on average.", "The bands have a gap of 3.05 eV, against a gap of 1.99 eV in r²SCAN with spin–orbit coupling.", "Within 0.3 eV of their top, the valence bands have maxima at the zone-boundary point k = (0.5, 0, −0.5) (one valley), at a point near k = (0.5, −0.28, 0.38) (2 valleys, 0.12 eV lower), at the zone-boundary point k = (0.5, −0.5, 0) (one valley, 0.15 eV lower), at the zone-boundary point k = (0.5, −0.5, 0.5) (one valley, 0.23 eV lower) and further off at other points. Here k is in the reciprocal axes of the conventional cell. Valleys with a barrier of under 15 meV between them count as one.", "The highest power factor is sought among the dopings of 10¹⁷ to 10²¹ per cm³ that give the coefficient the carriers' own sign, and leave the Fermi level within 0.5 eV of the gap. At 900 K it is still rising at one of those limits."]}, "run_times": {"this_property": ["r²SCAN+SOC single point with band energies, 7 runs (22 atoms, 36 k-points): from 25 s (bands at 10 k-points) to 50 s (bands at 59 k-points) on 16 vCPUs (AMD EPYC), summing to 4.6 min.", "Gaussian-process model of a hybrid's correction to the bands, 3 runs: 2 to 3 s each on 4 vCPUs (Intel Xeon), summing to 7 s.", "HSE06+SOC single point with band energies, 5 runs (22 atoms, 18 k-points, bands at 6 k-points, light settings): 69 to 88 s each on 32 vCPUs (AMD EPYC), summing to 6.9 min.", "BoltzTraP2, band interpolation and Boltzmann transport (22 atoms, 19 bands, 236 irreducible k-points): 5 s on 4 vCPUs (Intel Xeon).", "BoltzTraP2, band interpolation and search for valleys (22 atoms, 19 bands, 236 irreducible k-points): 2 s on 4 vCPUs (Intel Xeon).", "Together these used 4.9 vCPU-hours."]}}